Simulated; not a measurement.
{"formula": "BaPd2InSn", "space_group": "P4/nmm", "property": "electric field gradients and quadrupole couplings", "method": {"name": "r²SCAN", "program": "our DFT code", "known_error": "In our tests on 74 crystals, 83 quadrupole couplings of various elements lay typically 10% from the measured ones, and within 25% four times in five, though small ones can be far off."}, "notes": ["The gradients are for atoms at rest. Vzz is the tensor's principal value of largest size. A coupling is the size of eQVzz/h, for the isotope's tabulated quadrupole moment Q (Stone, IAEA, INDC(NDS)-0833, 2021). A site's number counts its element's sites in the structure's order.", "Spin–orbit coupling is left out, which can move the gradients at and beside In and Sn. In our tests it moved some heavy elements' by next to nothing, and Bi's in Bi₂Se₃ by over half."], "caution": "Some of these results are doubtful; see the notes after them.", "values": {"sites": {"Ba": {"Vzz_1e21_V_per_m2": 0.2, "asymmetry": 0.0, "isotope": "137Ba", "quadrupole_coupling_size_MHz": 1.15, "highest_NQR_line_MHz": 0.574}, "Pd1": {"Vzz_1e21_V_per_m2": 7.77, "asymmetry": 0.0, "isotope": "105Pd", "quadrupole_coupling_size_MHz": 124, "highest_NQR_line_MHz": 37.2}, "Pd2": {"Vzz_1e21_V_per_m2": -1.63, "asymmetry": 0.0, "isotope": "105Pd", "quadrupole_coupling_size_MHz": 26.0, "highest_NQR_line_MHz": 7.79}, "In": {"Vzz_1e21_V_per_m2": -4.48, "asymmetry": 0.0, "Vzz_axis": "along c (towards a neighbouring Pd)", "isotope": "115In", "quadrupole_coupling_size_MHz": 83.6, "highest_NQR_line_MHz": 13.9}, "Sn": {"Vzz_1e21_V_per_m2": -11.2, "asymmetry": 0.0}}}, "structure": {"origin_choice": 2, "cell": {"a": 4.818, "c": 10.622}, "sites": [["Ba", "2c", 0.25, 0.25, 0.241], ["Pd", "2a", 0.75, 0.25, 0], ["Pd", "2c", 0.25, 0.25, 0.6236], ["In", "2c", 0.25, 0.25, 0.8826], ["Sn", "2b", 0.75, 0.25, 0.5]], "relaxed_in": "r²SCAN", "starting_structure": "a calculated one from the Open Quantum Materials Database"}, "ground_state": {"method": "r²SCAN", "program": "our DFT code", "energy_above_hull_meV_per_atom": 31, "magnetic_order": "none"}, "notes_on_the_results": {"notes": ["By Löwdin's projections, In's p orbital along the axis of Vzz holds 0.73 electrons, and the two across it 0.64 each on average. These counts move charge from anions to cations, so they compare only between sites with like neighbours, and to about 0.03 electron. In our tests an imbalance of under 0.2 electron followed the gradient poorly.", "The gradient at Pd1 and Pd2 is what is left of large parts that cancel. In our repeats of gradients over 0.3 × 10²¹ V/m² that passed our other checks, our DFT code's and VASP's sizes differed by over a quarter at 3 of 36 sites of Pd and 12 of 55 of Pt.", "At Ba, Pd1, Pd2 and Sn, a coarser mesh of k-points may change the gradient by up to a quarter, or by 0.04 × 10²¹ V/m² where it is small.", "The remaining notes are on the crystal's structure and ground state.", "Another structure of this formula, one from OQMD in space group P4/nmm too but with its atoms arranged differently, lies 23 meV per atom below the crystal."]}, "run_times": {"this_property": ["Our DFT code, r²SCAN single point with electric field gradients, 2 runs (10 atoms): 16 s (768 k-points) and 17 s (1,620 k-points) on 16 vCPUs (AMD EPYC).", "Our DFT code, r²SCAN single point (10 atoms, 384 k-points): 28 s on 4 vCPUs (AMD EPYC).", "Together these used 11 vCPU-minutes."]}}